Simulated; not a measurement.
{"formula": "Y2Zn2GeSi", "space_group": "Pmmn", "property": "electric field gradients and quadrupole couplings", "method": {"name": "r²SCAN", "program": "dft", "known_error": "In our tests on 74 crystals, 83 quadrupole couplings of various elements lay typically 10% from the measured ones, and within 25% four times in five, though small ones can be far off."}, "notes": ["The gradients are for atoms at rest. Vzz is the tensor's principal value of largest size. A coupling is the size of eQVzz/h, for the isotope's tabulated quadrupole moment Q (Stone, IAEA, INDC(NDS)-0833, 2021). A site's number counts its element's sites in the structure's order."], "caution": "Some of these results are doubtful; see the notes after them.", "structure": {"origin_choice": 2, "cell": {"a": 4.108, "b": 8.148, "c": 7.121}, "sites": [["Y", "4e", 0.25, 0.5008, 0.2476], ["Zn", "2a", 0.25, 0.25, 0.9214], ["Zn", "2b", 0.25, 0.75, 0.5883], ["Ge", "2a", 0.25, 0.25, 0.5839], ["Si", "2b", 0.25, 0.75, 0.9174]], "relaxed_in": "r²SCAN", "starting_structure": "a calculated one, made by putting other elements into a structure from the Materials Project or the Crystallography Open Database and relaxing it with the learned potential PET-OMat"}, "values": {"sites": {"Y": {"Vzz_1e21_V_per_m2": 1.01, "asymmetry": 0.02}, "Zn1": {"Vzz_1e21_V_per_m2": 1.73, "asymmetry": 0.75, "Vzz_axis": "along b", "isotope": "67Zn", "quadrupole_coupling_size_MHz": 5.11, "highest_NQR_line_MHz": 1.41}, "Zn2": {"Vzz_1e21_V_per_m2": 2.5, "asymmetry": 0.46, "Vzz_axis": "along b", "isotope": "67Zn", "quadrupole_coupling_size_MHz": 7.37, "highest_NQR_line_MHz": 2.13}, "Ge": {"Vzz_1e21_V_per_m2": 0.51, "asymmetry": 0.24, "isotope": "73Ge", "quadrupole_coupling_size_MHz": 2.42, "highest_NQR_line_MHz": 0.401}, "Si": {"Vzz_1e21_V_per_m2": -0.21, "asymmetry": 0.48}}}, "ground_state": {"method": "r²SCAN", "program": "dft", "energy_above_hull_meV_per_atom": 19, "magnetic_order": "none"}, "notes_on_the_results": {"notes": ["At Y, Ge and Si, a coarser mesh of k-points may change the gradient by up to a quarter, or by 0.04 × 10²¹ V/m² where it is small."]}, "run_times": {"this_property": ["r²SCAN single point with electric field gradients (12 atoms, 792 k-points): 18 s on 16 vCPUs (AMD EPYC).", "r²SCAN single point with electric field gradients (12 atoms, 360 k-points): 25 s on 4 vCPUs (AMD EPYC).", "Together these used 6.5 vCPU-minutes."]}}